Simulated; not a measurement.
{"formula": "TiRh5", "space_group": "Cmmm", "property": "relaxed structure and formation energy", "method": {"name": "r²SCAN", "program": "dft", "known_error": "On alloys and other crystals with few anions or none in our tests, it missed measured formation enthalpies by 0.05 eV per atom and volumes by 1.5% on average. Its competing phases and elements may have used one too. Put on one zero, their energies agreed within 0.13 meV per atom in nine of ten, but about one magnetic run in fifty ended in another state."}, "notes": ["A learned potential took the relaxation's first steps, and DFT finished it. No distortion of lower symmetry was looked for, except any that an order of spins or orbitals brings, so the crystal may be unstable against one.", "The hull is built from a list of measured and predicted phases of these elements, in the same method. Most of those were relaxed by a learned potential and then loosely by DFT, which in a few left the potential's cell as it was.", "In our tests the cohesive energies of 22 transition metals missed by 0.4 eV per atom on average, and a compound carries its elements' errors in proportion.", "The states at the Fermi level are averaged over about 0.1 eV.", "A label such as Rh1 counts that element's sites, in the structure's order.", "The formation energy is relative to ω-Ti (lower in r²SCAN than its usual form) and fcc Rh.", "Our list of phases has no other structure of this formula, so none was compared."], "values": {"formation_energy_eV_per_atom": -0.437, "energy_above_hull_meV_per_atom": 23, "cohesive_energy_eV_per_atom": 5.75, "band_gap_eV": 0.0, "states_at_fermi_level_per_eV_per_atom": 1.05, "unenhanced_sommerfeld_coefficient_mJ_per_K2_per_mol_of_atoms": 2.48, "density_g_per_cm3": 11.2, "volume_Å3_per_atom": 13.9, "magnetic_order": "none", "dimensions_of_bonding": 3, "is_polar": false, "nearest_neighbours_Å": {"Rh–Rh": 2.68, "Ti–Rh": 2.68}, "neighbours": {"Ti": "12 Rh (4 at 2.68, 4 at 2.69 and 4 at 2.71 Å) [cuboctahedron]", "Rh1": "8 Rh (4 at 2.68 and 4 at 2.70 Å) and 4 Ti at 2.69 Å [cuboctahedron]", "Rh2": "2 Ti at 2.68 Å and 10 Rh at 2.68 to 2.74 Å [cuboctahedron]", "Rh3": "10 Rh (6 at 2.69, 2 at 2.70 and 2 at 2.72 Å) and 2 Ti at 2.71 Å [cuboctahedron]"}, "shortest_distances_of_other_pairs_Å": {"Ti–Ti": 3.8}, "lowest_mixture_of_other_formulas": [{"formula": "TiRh7", "space_group": "Fm-3m", "share_of_atoms": 0.667, "formation_energy_eV_per_atom": -0.354, "structure_is_from": "Alexandria"}, {"formula": "TiRh3", "space_group": "Pm-3m", "share_of_atoms": 0.333, "formation_energy_eV_per_atom": -0.671, "structure_is_from": "the Materials Project"}], "energy_above_that_mixture_meV_per_atom": 23}, "structure": {"cell": {"a": 3.801, "b": 11.494, "c": 3.817}, "sites": [["Ti", "2a", 0, 0, 0], ["Rh", "2c", 0.5, 0, 0.5], ["Rh", "4i", 0, 0.3361, 0], ["Rh", "4j", 0, 0.1674, 0.5]], "relaxed_in": "r²SCAN", "before_relaxation": {"source": "a calculated one from the Alexandria database", "space_group": "Cmmm", "cell": {"a": 3.841, "b": 11.608, "c": 3.849}, "sites": [["Ti", "2a", 0, 0, 0], ["Rh", "2c", 0.5, 0, 0.5], ["Rh", "4i", 0, 0.3362, 0], ["Rh", "4j", 0, 0.1672, 0.5]]}}, "notes_on_the_results": {"notes": ["The relaxed crystal is itself among the listed phases, one from Alexandria.", "No lower state came from starting with parallel or opposed spins."]}, "run_times": {"relaxation_and_ground_state": ["The learned potential PET-MAD, first guess at the structure, which DFT may not use (6 atoms): 12 s on 4 vCPUs (AMD EPYC).", "r²SCAN single point, 21 runs: from 5 s (6 atoms, 378 k-points, light settings) to 20 s (12 atoms, 200 k-points, spin-polarised, light settings) on 4 vCPUs (AMD EPYC), summing to 4.3 min.", "r²SCAN relaxation (6 atoms, 480 k-points, 6 steps): 11 s on 4 vCPUs (AMD EPYC).", "r²SCAN relaxation (6 atoms, 972 k-points, 4 steps): 6 s on 16 vCPUs (AMD EPYC).", "r²SCAN single point with band energies (6 atoms, 540 k-points, bands at 375 k-points): 17 s on 4 vCPUs (AMD EPYC).", "Together these used 22 vCPU-minutes."]}}